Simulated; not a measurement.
{"formula": "Ba2NpHfO6", "space_group": "C2/m", "property": "electric field gradients and quadrupole couplings", "method": {"name": "r²SCAN+U (U = 1 eV on Np)", "program": "dft", "known_error": "In our tests on 74 crystals, none a known magnet or with a U, 83 quadrupole couplings lay typically 10% from the measured ones, but small ones can be far off, and in four salts with nearly degenerate d orbitals Fe's Mössbauer splittings were mostly 1.6 to 3 times too large."}, "notes": ["The gradients are for atoms at rest. Vzz is the tensor's principal value of largest size. A coupling is the size of eQVzz/h, for the isotope's tabulated quadrupole moment Q (Stone, IAEA, INDC(NDS)-0833, 2021). A site's number counts its element's sites in the structure's order.", "Spin–orbit coupling is left out, which can move the gradients at and beside Np and Hf. In our tests it moved some heavy elements' by next to nothing, and Bi's in Bi₂Se₃ by over half.", "The gradients are those of the magnetic state, whose order, uneven filling of the orbitals or slight distortion can give a site a gradient or an asymmetry that the structure's symmetry forbids. Where it makes a site's atoms differ, the largest is given. An NQR line leaves out the hyperfine field of that order, which would split it.", "The remaining notes are on the crystal's structure and ground state.", "The ground state's moments on neptunium are the spins alone, without the orbital moments that spin–orbit coupling brings. The real moments on neptunium, and their order, may be quite different, or they may vanish.", "With spin–orbit coupling a gap in r²SCAN+U is usually too narrow, so it needn't be nearer the real one than the gap without.", "r²SCAN+U can choose the wrong magnetic order, or give one to a crystal that really has none."], "caution": "Some of these results are doubtful; see the notes after them.", "values": {"sites": {"Ba": {"Vzz_1e21_V_per_m2": -4.52, "asymmetry": 0.57, "isotope": "137Ba", "quadrupole_coupling_size_MHz": 25.8, "highest_NQR_line_MHz": 13.6}, "Np": {"Vzz_1e21_V_per_m2": null}, "Hf": {"Vzz_1e21_V_per_m2": -1.74, "asymmetry": 0.78, "isotope": "177Hf", "quadrupole_coupling_size_MHz": 142, "highest_NQR_line_MHz": 28.4}, "O1": {"Vzz_1e21_V_per_m2": 0.68, "asymmetry": 0.16, "Vzz_axis": "along b", "isotope": "17O", "quadrupole_coupling_size_MHz": 0.42, "highest_NQR_line_MHz": 0.125}, "O2": {"Vzz_1e21_V_per_m2": -0.56, "asymmetry": 0.47, "Vzz_axis": "towards a neighbouring Np", "isotope": "17O", "quadrupole_coupling_size_MHz": 0.347, "highest_NQR_line_MHz": 0.1}}}, "structure": {"cell": {"a": 10.496, "b": 6.067, "c": 6.102, "beta": 125.39}, "sites": [["Ba", "4i", 0.2494, 0, 0.7459], ["Np", "2a", 0, 0, 0], ["Hf", "2d", 0, 0.5, 0.5], ["O", "4i", 0.2588, 0, 0.2017], ["O", "8j", 0.0303, 0.2577, 0.2896]], "relaxed_in": "r²SCAN+U (U = 1 eV on Np)", "starting_structure": "a calculated one from the Open Quantum Materials Database"}, "ground_state": {"method": "r²SCAN+U", "program": "dft", "energy_above_hull_meV_per_atom": 14, "magnetic_order": "antiferromagnetic"}, "notes_on_the_results": {"notes": ["In 10²¹ V/m², Vzz comes out as −6.42 (asymmetry 0.83) at Np. That isn't given as a value, since the f shell may be partly filled, and this calculation can't be relied on for which of its orbitals are filled.", "By Löwdin's projections, O1's p orbital along the axis of Vzz holds 1.66 electrons, and the two across it 1.64 each on average; O2's p orbital along the axis of Vzz holds 1.63 electrons, and the two across it 1.66 each on average. These counts move charge from anions to cations, so they compare only between sites with like neighbours, and to about 0.03 electron. In our tests an imbalance of under 0.2 electron followed the gradient poorly.", "Where the asymmetry is near 1, Vzz's sign and axis say little.", "The remaining notes are on the crystal's structure and ground state.", "The crystal's relaxation began in space group P-1 with 10 atoms in the primitive cell, and ended within 0.03 Å of the higher symmetry of space group C2/m.", "The electrons with a U may settle in several states, and this is the lowest that a search found in this cell."]}, "run_times": {"this_property": ["r²SCAN+U single point with electric field gradients (20 atoms, 108 k-points, spin-polarised): 95 s on 16 vCPUs (Intel Xeon).", "r²SCAN+U single point (20 atoms, 108 k-points, spin-polarised): 1.8 min on 16 vCPUs (Intel Xeon).", "Together these used 54 vCPU-minutes."]}}